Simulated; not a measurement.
{"formula": "BaSrPdSi3", "space_group": "Fmmm", "property": "Bader charges", "method": {"name": "r²SCAN, with Bader's analysis of the density", "program": "our DFT code", "known_error": "In our tests on over 100 crystals, our DFT code's and VASP's mean charges of an element differed by 0.01 e in the median, and by about 0.3 e at most, in perchlorates, where our DFT code's match a calculation with all the electrons."}, "notes": ["Sites are numbered by element in the order of the structure's list, and are given only where an element's atoms differ by 0.05 e or more.", "A Bader charge is not an oxidation state: in a salt it's usually smaller, and in an alloy it also counts how the atoms share the space.", "Our own script averages the atoms' charges, and gives any maximum of the density on a bond between two like atoms of a non-metal or metalloid to those atoms.", "Electrons between the atoms, as in an electride, count as an atom's unless the density has a maximum there."], "structure": {"cell": {"a": 8.428, "b": 9.687, "c": 14.438}, "sites": [["Ba", "8h", 0, 0.2466, 0], ["Sr", "8f", 0.25, 0.25, 0.25], ["Pd", "8i", 0, 0, 0.1681], ["Si", "8i", 0, 0, 0.3334], ["Si", "16n", 0.2469, 0, 0.415]], "relaxed_in": "r²SCAN", "starting_structure": "a calculated one from the Open Quantum Materials Database"}, "values": {"mean_charges_e": {"Ba": 1.22, "Sr": 1.42, "Pd": -1.04, "Si": -0.53}, "charges_of_unlike_sites_e": {"Si1": -0.49, "Si2": -0.55}, "mean_basin_volumes_Å3": {"Ba": 26.4, "Sr": 20.1, "Pd": 27.1, "Si": 24.6}}, "ground_state": {"method": "r²SCAN", "program": "our DFT code", "energy_above_hull_meV_per_atom": 6, "magnetic_order": "none"}, "run_times": {"this_property": ["Our DFT code, r²SCAN single point with Bader charges (12 atoms, 288 k-points): 35 s on 4 vCPUs (AMD EPYC)."]}}